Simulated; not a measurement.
{"formula": "C17H12BrNO", "space_group": "P-1", "property": "band gap", "method": {"name": "HSE06, without phonons or spin–orbit coupling, but for the values that name the coupling", "program": "dft", "known_error": ""}, "notes": ["HSE06's band edges were sought on its k-mesh, at points where the ground state's bands lie at or near their edges, and where its own levels pointed to a narrower gap. So a place that symmetry doesn't fix is usually taken from those bands, and is only rough.", "Coordinates of k are in the reciprocal axes of the conventional cell."], "structure": {"cell": {"a": 5.576, "b": 7.186, "c": 16.148, "alpha": 89.86, "beta": 84.26, "gamma": 84.45}, "sites": [["C", "2i", -0.001, 0.201, 0.2256], ["C", "2i", 0.0234, 0.8077, 0.8605], ["C", "2i", 0.0525, 0.2222, 0.3964], ["C", "2i", 0.1142, 0.2442, 0.9923], ["C", "2i", 0.1464, 0.8583, 0.6314], ["C", "2i", 0.1494, 0.2565, 0.0822], ["C", "2i", 0.1728, 0.8683, 0.7148], ["C", "2i", 0.1699, 0.321, 0.8059], ["C", "2i", 0.2014, 0.281, 0.2536], ["C", "2i", 0.223, 0.2904, 0.34], ["C", "2i", 0.2177, 0.3343, 0.72], ["C", "2i", 0.3508, 0.335, 0.1103], ["C", "2i", 0.3515, 0.244, 0.8529], ["C", "2i", 0.3739, 0.3483, 0.1937], ["C", "2i", 0.3743, 0.8087, 0.2724], ["C", "2i", 0.4218, 0.821, 0.1868], ["C", "2i", 0.4442, 0.2696, 0.6819], ["H", "2i", -0.0055, 0.373, 0.8359], ["H", "2i", 0.0705, 0.2299, 0.4625], ["H", "2i", 0.0789, 0.3966, 0.6834], ["H", "2i", 0.1769, 0.868, 0.8822], ["H", "2i", 0.1988, 0.8606, 0.3027], ["H", "2i", 0.2784, 0.914, 0.5865], ["H", "2i", 0.3256, 0.9295, 0.7363], ["H", "2i", 0.2803, 0.8783, 0.1499], ["H", "2i", 0.3764, 0.3524, 0.3608], ["H", "2i", 0.4858, 0.3901, 0.0663], ["H", "2i", 0.4824, 0.2215, 0.9665], ["H", "2i", 0.526, 0.4112, 0.2148], ["O", "2i", 0.087, 0.7602, 0.0324], ["N", "2i", 0.3242, 0.2377, 0.9401], ["Br", "2i", 0.5085, 0.2882, 0.5645]], "relaxed_in": "r²SCAN+rVV10", "starting_structure": "a measured one from the Crystallography Open Database"}, "values": {"band_gap_eV": 3.52, "gap_type": "indirect, but nearly direct", "valence_top_at": "zone-boundary point k = (0.5, 0, 0.5)", "conduction_bottom_at": "near k = (0.44, 0.02, −0.25)", "least_direct_gap_eV": 3.53, "least_direct_gap_at": "zone-boundary point k = (0.5, 0, 0.5)", "band_gap_with_spin_orbit_eV": 3.52}, "ground_state": {"method": "r²SCAN+rVV10", "program": "dft", "energy_above_hull_meV_per_atom": 212, "band_gap_eV": 2.85, "magnetic_order": "none"}, "notes_on_the_results": {"notes": ["At their nearest, the two edges' k-points lie 0.13 Å⁻¹ apart.", "Spin–orbit coupling doesn't change the gap in r²SCAN on this structure, and so is taken not to change HSE06's.", "The remaining notes are on the crystal's structure and ground state.", "Its volume ends 7% smaller and its cell's b ends 6% shorter than in the measured structure from which it began. The calculation leaves out thermal and zero-point expansion."]}, "run_times": {"this_property": ["HSE06 single point with band energies (64 atoms, 16 k-points, bands at 6 k-points): 31 s on 32 vCPUs (AMD EPYC).", "r²SCAN single point, 2 runs (64 atoms): 10 s (16 k-points) and 29 s (72 k-points) on 16 vCPUs.", "r²SCAN single point with band energies, 3 runs (64 atoms, 16 k-points): from 15 s (bands at 30 k-points) to 24 s (bands at 24 k-points) on 16 vCPUs, summing to 59 s.", "r²SCAN+SOC single point with band energies (64 atoms, 16 k-points, with a search for the band edges over many further k-points): 26 s on 16 vCPUs (AMD EPYC).", "Together these used 50 vCPU-minutes.", "Of these, the runs added for a study of the band edges with spin–orbit coupling (methods run: r²SCAN, r²SCAN+SOC) used 33 vCPU-minutes.", "A calculation may also rest on runs that weren't added for it."]}}